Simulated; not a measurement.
{"formula": "BaCO3", "space_group": "Pnma", "property": "dielectric response", "method": {"name": "r²SCAN perturbation theory, at 0 K", "program": "dft", "known_error": "In our tests against measurements, in r²SCAN, electronic permittivities of main-group and closed-shell compounds were typically 4% too high (65 crystals), and static ones under 20 were 4% off (85, mostly measured at room temperature)."}, "notes": ["The indices and the reflectance, at normal incidence, hold well below the gap and above the vibrations, and the polarisability is by Clausius and Mossotti's relation. A single permittivity is a mean over directions, and the single index and the reflectance follow from the mean electronic permittivity. The principal indices are listed lowest first, and the birefringence is their spread.", "Tensors have x along a and y in the plane of a and b, and a Born tensor is that of the atom at its site's listed position, with a row for each direction of the field. An element's sites are numbered in the structure's order.", "The listed frequencies are harmonic, at Γ and transverse, with each degenerate set given once. Stability away from Γ wasn't calculated.", "The remaining notes are on the crystal's structure and ground state.", "The gap in r²SCAN is typically 20 to 30% too narrow, by our tests."], "structure": {"cell": {"a": 6.396, "b": 5.332, "c": 8.948}, "sites": [["Ba", "4c", 0.2458, 0.25, 0.0838], ["C", "4c", 0.0823, 0.25, 0.7441], ["O", "4c", 0.0892, 0.25, 0.6001], ["O", "8d", 0.0825, 0.0406, 0.8163]], "relaxed_in": "r²SCAN", "starting_structure": "a measured one from the Crystallography Open Database"}, "values": {"static_permittivity": 7.41, "electronic_permittivity": 2.69, "ionic_permittivity": 4.71, "refractive_index": 1.64, "principal_refractive_indices": [1.54, 1.688, 1.692], "birefringence": 0.152, "reflectance_below_the_gap": 0.059, "electronic_polarisability_Å3_per_formula_unit": 6.57, "static_permittivity_tensor": [[6.86, 0, 0], [0, 7.79, 0], [0, 0, 7.57]], "electronic_permittivity_tensor": [[2.37, 0, 0], [0, 2.86, 0], [0, 0, 2.85]], "born_charges_e": [{"site": "Ba", "mean": 2.66, "tensor": [[2.51, 0, 0.08], [0, 2.75, 0], [-0.07, 0, 2.72]]}, {"site": "C", "mean": 2.04, "tensor": [[0.23, 0, -0.02], [0, 2.94, 0], [-0.05, 0, 2.94]]}, {"site": "O1", "mean": -1.56, "tensor": [[-0.92, 0, -0.12], [0, -1.36, 0], [-0.19, 0, -2.39]]}, {"site": "O2", "mean": -1.57, "tensor": [[-0.91, -0.1, 0.07], [-0.17, -2.17, 0.42], [0.11, 0.44, -1.64]]}], "infrared_active_frequencies_cm-1": [76, 138, 141, 149, 149, 167, 173, 181, 190, 226, 235, 690, 692, 702, 848, 877, 1071, 1072, 1419, 1430, 1432], "permittivity_that_each_adds": [0.02, 0.28, 0.25, 1.23, 0.55, 0.0, 0.3, 0.93, 0.85, 0.0, 0.0, 0.01, 0.01, 0.0, 0.02, 0.0, 0.0, 0.0, 0.0, 0.13, 0.13], "other_optical_frequencies_cm-1": [73, 77, 79, 89, 95, 99, 135, 136, 144, 146, 154, 155, 156, 174, 176, 189, 190, 202, 203, 217, 224, 228, 687, 688, 688, 692, 697, 849, 876, 1070, 1072, 1393, 1407, 1421, 1434, 1522], "highest_polar_longitudinal_frequency_cm-1": 1532}, "measured": ["The measured static permittivity is 8.53, at 291 K, by dielectric measurement at 200 kHz (quoted by Young and Frederikse, Journal of Physical and Chemical Reference Data, 1973).", "The measured refractive index is 1.529, for visible light polarised along a (quoted on the web site rruff.geo.arizona.edu). In this crystal's measurements the axes have been renamed where needed, so that a, b and c should be those of about 6.43, 5.32 and 8.90 Å. The papers and the calculated cell may name them otherwise.", "The measured refractive index is 1.677, for visible light polarised along b (quoted on the web site rruff.geo.arizona.edu). In this crystal's measurements the axes have been renamed where needed, so that a, b and c should be those of about 6.43, 5.32 and 8.90 Å. The papers and the calculated cell may name them otherwise.", "The measured refractive index is 1.676, for visible light polarised along c (quoted on the web site rruff.geo.arizona.edu). In this crystal's measurements the axes have been renamed where needed, so that a, b and c should be those of about 6.43, 5.32 and 8.90 Å. The papers and the calculated cell may name them otherwise.", "A static permittivity can change greatly with temperature where a phonon is soft.", "An index that is measured with visible or near-infrared light lies above its long-wavelength limit, and the more so the nearer the light is to the gap.", "Measured: highest zone-centre phonon 1520 cm⁻¹ (unpolarised Raman).", "Measured: refractive index 1.62 (aragonite type, average over the principal directions).", "Measured: refractive index 1.6 (witherite, powder, pigment, direction-averaged).", "Measured: size of the birefringence 0.148 (witherite, single crystal, at 589 nm).", "Measured: size of the birefringence 0.148 (witherite, at 589 nm, gamma minus alpha).", "Measured: static permittivity 8.5 (at 167 kHz).", "Measured: static permittivity 8.53 (witherite, at 1 MHz)."], "ground_state": {"method": "r²SCAN", "program": "dft", "energy_above_hull_meV_per_atom": 0, "magnetic_order": "none"}, "notes_on_the_results": {"notes": ["Of the 4.71 that the ions add to the mean permittivity, 1.23 comes from the vibration at 149 cm⁻¹ (kinetic energy 49% O, 39% Ba and 12% C), 0.93 from that at 181 cm⁻¹ (74% O and 19% Ba) and 0.85 from that at 190 cm⁻¹ (73% O and 21% Ba). The lowest vibration that adds 0.1 or more is at 138 cm⁻¹ (90% O), and adds 0.28. The polar vibrations' mean frequency, weighted by what each adds and taken over inverse squares, is 166 cm⁻¹.", "The lowest optical vibration's kinetic energy is 72% Ba and 22% O, and the highest one's 72% C and 28% O.", "The structure's symmetry forbids piezoelectricity."]}, "run_times": {"this_property": ["r²SCAN DFPT Γ-point phonons, permittivity and Born charges with their ground state (20 atoms, 36 k-points, further k-points of its own for the field's response): 31 s on 16 vCPUs (AMD EPYC)."]}}